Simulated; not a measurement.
{"formula": "Ti2Ag", "space_group": "I4/mmm", "property": "relaxed structure and ground state", "method": {"name": "r²SCAN+D4", "program": "dft", "in_general": "The crystal is relaxed with density functional theory in a plane-wave PAW code, using r²SCAN+D4, with spin. That is r²SCAN, a meta-GGA functional, with the D4 correction for dispersion forces. DFT starts from a learned potential's guess (PET-MAD or PET-OMat) where that lies near the starting structure, and from the starting structure too where the guess goes far. A few collinear magnetic orders are tried wherever a moment survives, and the relaxation keeps the starting symmetry unless such an order lowers it. All this is at 0 K, for perfectly ordered crystals, without zero-point energy, spin–orbit coupling or a Hubbard U. D4 adds an attraction between pairs of atoms, whose strength goes by their elements, their numbers of neighbours and their estimated charges, and a term for triples. For many elements the pairs' strength can change abruptly with the number of neighbours, which put steps of up to 40 meV per atom in the energies of their measured crystals as we scaled the cells. Such steps turned up with Be, Na, Mg, K, Ca, Cr, Mn, Fe, Co, Ni, Rb, Sr, Tc, Ru, Pd, In, Sn, Cs, Ba, Eu, Re, Os, Tl and Pb, though seldom with some of them. Smaller ones, of up to about 7 meV per atom, also turned up with some of the other elements, most often Mo and W."}, "values": {"volume_Å3_per_atom": 16.95, "density_g_per_cm3": 6.65, "formation_energy_eV_per_atom": -0.036, "band_gap_eV": 0.0, "magnetic_order": "none"}, "structure": {"cell": {"a": 2.928, "c": 11.863}, "sites": [["Ti", "4e", 0, 0, 0.3284], ["Ag", "2a", 0, 0, 0]], "relaxed_in": "r²SCAN+D4", "starting_structure": "a calculated one from the Materials Project", "before_relaxation": {"space_group": "I4/mmm", "cell": {"a": 2.945, "c": 11.824}, "sites": [["Ti", "4e", 0, 0, 0.3285], ["Ag", "2a", 0, 0, 0]]}}, "notes_on_the_results": {"notes": ["Relaxed Ti₂Ag: space group I4/mmm, 3 atoms in the primitive cell, 16.95 Å³ per atom, 6.65 g/cm³", "Neighbours: Ti has 8 Ti (4 at 2.78 and 4 at 2.93 Å) and 4 Ag at 2.90 Å [cuboctahedron]. Ag has 8 Ti at 2.90 Å and 4 Ag at 2.93 Å [cuboctahedron].", "Formation energy: −0.036 eV per atom, from ω-Ti (space group P6/mmm; r²SCAN+D4 puts this form 18 meV per atom lower than hcp Ti) and fcc Ag (space group Fm-3m).", "Magnetism: no moments. No lower state came from starting with parallel spins.", "Band gap (r²SCAN+D4): none, so it is a metal. The density of states at the Fermi level, averaged over about 0.1 eV, is 0.54 per eV per atom."]}, "run_times": {"this_calculation": ["r²SCAN+D4 single point, 4 runs (3 atoms): from 4 s (576 k-points, light settings) to 6 s (576 k-points, spin-polarised, light settings) on 4 vCPUs, summing to 20 s.", "r²SCAN+D4 relaxation (3 atoms, 800 k-points, 7 steps): 7 s on 4 vCPUs (AMD EPYC).", "r²SCAN+D4 relaxation (3 atoms, 4,096 k-points, 7 steps): 11 s on 16 vCPUs (Intel Xeon).", "r²SCAN+D4 single point with band energies (3 atoms, 1,125 k-points, bands at 351 k-points): 8 s on 4 vCPUs (Intel Xeon).", "Together these used 5.3 vCPU-minutes."]}}